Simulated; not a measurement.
{"formula": "YCo3B2", "space_group": "P6/mmm", "property": "sound speeds, the Debye temperature, and rough estimates of the thermal conductivity", "method": {"name": "Christoffel's equation for sound, starting from the crystal as relaxed in rev-vdW-DF2", "program": "VASP 6.6.1", "run_in": "rev-vdW-DF2", "by_quantity": ["Debye temperature, longitudinal speed of sound, transverse speed of sound: rev-vdW-DF2, from the elastic constants"], "in_general": "The elastic constants, from strained cells in the ground state's own method, give the speeds and the Debye temperature. Cahill's model gives the conductivity of a glass, and Slack's formula a rough one for the crystal, with no scattering calculated and the anharmonicity guessed from Poisson's ratio. In our test on 51 measured crystals, with r²SCAN's elastic constants, Slack's was typically off by a factor of 2.6, either way. The ground state's own program gives the stresses. Our own scripts fit the elastic constants to them, and apply the published formulas."}, "structure": {"cell": {"a": 4.968, "c": 3.017}, "sites": [["Y", "1a", 0, 0, 0], ["Co", "3g", 0.5, 0, 0.5], ["B", "2c", "1/3", "2/3", 0]], "relaxed_in": "rev-vdW-DF2", "starting_structure": "a measured one from the Crystallography Open Database"}, "values": {"longitudinal_sound_speed_of_a_polycrystal_in_km/s": 7.2, "shear_sound_speed_of_a_polycrystal_in_km/s": 4.15, "Debye_mean_of_the_sound_speeds_in_km/s": 4.6, "highest_sound_speed_in_any_direction_in_km/s": 7.36, "lowest_sound_speed_in_any_direction_in_km/s": 3.71, "acoustic_impedance_of_a_polycrystal_in_MRayl": 53.3, "Debye_temperature_from_the_elastic_constants_in_K": 620, "least_lattice_thermal_conductivity_at_300_K_by_Cahill's_model_in_W/(m_K)": 1.38, "lattice_thermal_conductivity_at_300_K_by_Slack's_formula_in_W/(m_K)": null}, "notes_on_the_results": {"notes": ["Sound, from the elastic constants by VASP's rev-vdW-DF2: in a polycrystal 7.20 km/s lengthwise and 4.15 in shear, from a bulk modulus of 214 GPa, a shear modulus of 127 GPa and a density of 7.40 g/cm³. Its acoustic impedance is 53.3 MRayl.", "The three waves' speeds in km/s are 7.34, 4.47 and 4.22 along a; 6.56, 4.22 and 4.22 along c. Over all directions they range from 3.71 to 7.36.", "Debye temperature: 620 K, from a mean speed of 4.60 km/s, which is over the single crystal's directions and weights the slowest waves most.", "Cahill's model gives 1.38 W/(m K) at 300 K for the conductivity that its lattice would have as a glass, which is roughly the least that it could have.", "In rev-vdW-DF2 it is a metal, whose electrons carry and scatter heat, so Slack's estimate is left out."]}, "run_times": {"this_calculation": ["The learned potential PET-OMat, finite-difference Hessian to precondition DFT's relaxation, 4 runs (6 atoms): 1 to 9 s each on 4 vCPUs (Intel Xeon), summing to 19 s.", "VASP, rev-vdW-DF2 relaxation in a fixed cell for the elastic constants, 4 runs (6 atoms, 4,312 k-points): from 2.0 min (1 step) to 21 min (2 steps) on 16 vCPUs, summing to 45 min.", "Together these used 12 vCPU-hours."]}}